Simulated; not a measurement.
{"material": "amorphous Sb₅₀Se₅₀", "family": "selector and phase-change alloys", "design": {"base": "Se", "second": "Sb", "second_percent": 50, "third": null, "third_percent": 0, "fourth": null, "fourth_percent": 0}, "nominal_atomic_percent": {"Sb": 50.0, "Se": 50.0}, "method": "One cell of this glass, which learned potentials quenched from the melt and DFT then relaxed. One cell's values scatter about the glass's. The melts were cooled under a load, which was chosen to bring six trial glasses near their measured densities. So fast a quench leaves more disorder than a real glass has, and the composition may really crystallise or unmix. VASP then calculated the cells in r²SCAN+rVV10 at one k-point, without spin. A learned potential proposes how the ions follow a strain or a field, and directions in which it slides are pinned. That can leave one cell's modulus a fifth too high. The moduli are Voigt's averages, an upper bound. Neighbours are counted within 0.4 Å of the sum of their covalent radii but not across four-membered rings, and their means are over the atoms. The mean bond length averages each kind of bond's median. The formation energy is from the elements' crystals and molecules, with no correction. The electrons' responses are plain r²SCAN's. The spectrum is of independent electrons on a finer mesh, with the empty bands raised by HSE06's shift. Tauc's line is fitted where α is 100,000 to 400,000 per cm. The index is at 1550 nm, from that spectrum alone. The index leaves out the defects' absorption, below the Tauc gap or under 0.25 eV in r²SCAN. A nearly gapless cell's index can be a fifth from the others'.", "check_against_measurements": {"summary": "Against measurements on chalcogenide films and glasses, this method's mean error, and its root-mean-square error in a change, were: density 3% low and 4% (32 cases, and 1 with no value); Young's modulus 14% low and 20% (32 cases); index 7% high and 11% (18 cases); dielectric constant κ 4% high and 24% (8 cases, and 2 with no value); Tauc gap 22% low and 29% (27 cases). Over amorphous materials of all sorts, they were 1% high and 2% for 50 bond lengths, and 1% high and 13% for 53 coordination numbers. Between like materials the Tauc gap did no better than predicting no change. There were too few cases to judge dielectric constant κ. No formation energy or thermal conductivity was compared.", "properties": {"density": {"bar": "met", "least_change_taken_as_resolved": "10%"}, "Young's modulus": {"bar": "missed, with an error in a change of 20%, against a bar of 13% and 44% for predicting no change", "least_change_taken_as_resolved": "22%"}, "refractive index": {"bar": "missed, with an error in a change of 11%, against a bar of 3.5% and 22% for predicting no change", "least_change_taken_as_resolved": "13%"}, "mean bond length": {"bar": "missed, with an error in a change of 2.7% among films, against a bar of 2% and 22% for predicting no change", "least_change_taken_as_resolved": "4%"}, "mean coordination number": {"bar": "missed, with an error in a change of 13% (15% among films), against a bar of 10% and 69% for predicting no change", "least_change_taken_as_resolved": "17%"}}, "failed": {"Tauc gap, between like materials": "an error in a change of 29%, against a bar of 9% and 24% for predicting no change"}}, "atoms_in_the_cell": {"Sb": 50, "Se": 50}, "density_g_per_cm3": 5.376, "youngs_modulus_gpa": 20.793, "mean_coordination": 2.62, "mean_bond_length_angstrom": 2.701, "formation_energy_ev_per_atom": -0.126, "refractive_index": 3.92, "tauc_gap_ev": 0.857, "bulk_modulus_gpa": 17.021, "shear_modulus_gpa": 8.02, "hse06_gap_between_levels_at_gamma_ev": 1.012, "failures": ["It gave no response to a field. The electrons didn't reach self-consistency."], "structure_from_the_learned_potential": {"cubic_cell_side_angstrom": 14.35, "positions_angstrom": {"Sb": [[10.947, 5.094, 8.15], [10.06, 0.391, 7.457], [8.098, 2.281, 6.482], [9.698, 12.809, 0.28], [0.169, 13.858, 13.14], [7.036, 6.784, 13.338], [9.13, 3.294, 2.589], [0.721, 8.236, 7.861], [3.646, 5.716, 6.913], [11.791, 11.225, 6.199], [12.049, 2.879, 14.172], [8.17, 12.28, 2.715], [10.156, 10.183, 3.973], [1.054, 3.904, 9.661], [1.218, 10.946, 1.634], [1.457, 0.428, 2.479], [0.583, 3.658, 5.27], [11.577, 2.364, 8.891], [3.633, 2.854, 14.025], [4.938, 12.066, 9.656], [11.517, 3.655, 4.321], [12.763, 5.456, 2.464], [0.049, 8.68, 4.256], [6.059, 11.799, 5.27], [0.25, 4.838, 13.095], [3.568, 0.243, 9.182], [7.495, 13.228, 8.831], [6.473, 6.341, 9.028], [7.506, 0.207, 13.723], [8.282, 8.101, 4.995], [7.362, 8.877, 7.914], [3.202, 7.573, 14.233], [5.365, 3.597, 10.413], [0.528, 9.785, 11.952], [14.139, 13.707, 8.223], [10.158, 9.752, 10.23], [10.589, 13.384, 11.615], [5.543, 0.988, 3.531], [5.913, 3.183, 1.767], [8.36, 0.897, 4.022], [12.373, 10.299, 0.702], [4.725, 10.995, 0.162], [1.879, 6.317, 11.11], [2.008, 11.43, 6.125], [9.574, 4.081, 11.75], [4.007, 4.844, 3.106], [8.332, 10.778, 13.146], [8.963, 7.417, 1.14], [12.028, 6.949, 12.338], [7.252, 9.863, 1.309]], "Se": [[7.817, 6.243, 3.241], [8.66, 0.792, 11.297], [13.678, 13.723, 1.346], [13.386, 2.918, 2.074], [7.259, 4.144, 12.967], [6.065, 9.356, 4.284], [10.076, 1.542, 0.904], [1.24, 2.564, 12.501], [12.913, 8.207, 6.324], [5.98, 13.468, 1.731], [6.237, 5.334, 6.641], [10.637, 9.139, 13.568], [3.056, 0.409, 0.462], [6.132, 12.511, 12.632], [2.677, 12.528, 3.137], [13.887, 11.416, 4.643], [4.486, 9.194, 12.627], [0.92, 10.794, 8.443], [6.208, 0.668, 7.436], [3.134, 3.093, 4.974], [12.503, 0.723, 11.666], [7.466, 9.989, 10.233], [0.39, 5.222, 7.406], [1.754, 14.051, 6.553], [10.878, 12.128, 9.275], [10.744, 5.129, 0.211], [13.088, 11.644, 12.505], [3.505, 3.502, 8.466], [14.26, 8.542, 14.227], [13.893, 1.916, 7.804], [11.842, 8.529, 2.832], [4.707, 1.223, 11.401], [4.553, 10.921, 7.314], [9.627, 6.704, 11.351], [4.095, 5.302, 12.031], [9.869, 5.163, 5.827], [8.732, 4.052, 9.194], [3.162, 9.176, 2.017], [4.041, 7.463, 8.825], [2.194, 4.301, 1.292], [0.677, 5.868, 3.841], [11.574, 13.857, 5.538], [1.364, 13.743, 10.343], [2.313, 8.467, 5.764], [12.846, 4.629, 11.049], [5.337, 6.669, 1.013], [9.968, 8.553, 7.938], [2.077, 11.693, 13.644], [8.2, 11.743, 6.673], [13.006, 8.514, 10.373]]}}, "structure_relaxed_by_dft": {"cubic_cell_side_angstrom": 14.581, "positions_angstrom": {"Sb": [[10.992, 4.992, 8.298], [10.13, 0.36, 7.561], [8.107, 2.2, 6.58], [9.884, 13.102, 0.313], [0.221, 14.058, 13.268], [7.189, 6.918, 13.575], [9.358, 3.437, 2.687], [0.599, 8.421, 7.996], [3.833, 5.898, 7.096], [11.943, 11.439, 6.241], [12.172, 2.969, 14.422], [8.337, 12.516, 2.721], [10.415, 10.421, 3.925], [1.11, 3.916, 9.769], [1.318, 11.168, 1.539], [1.686, 0.414, 2.349], [0.788, 3.812, 5.365], [11.732, 2.281, 9.024], [3.793, 2.862, 14.25], [4.894, 12.272, 9.711], [11.676, 3.52, 4.489], [12.907, 5.399, 2.643], [14.578, 8.82, 4.343], [6.161, 12.129, 5.48], [0.268, 4.771, 13.207], [3.684, 0.312, 9.266], [7.547, 13.319, 8.976], [6.597, 6.36, 9.337], [7.642, 0.224, 13.966], [8.445, 8.484, 5.091], [7.467, 8.891, 8.173], [3.359, 7.835, 14.421], [5.399, 3.72, 10.682], [0.359, 9.925, 12.198], [14.388, 14.001, 8.391], [10.2, 9.979, 10.492], [10.802, 13.636, 11.877], [5.653, 1.038, 3.552], [5.967, 3.247, 1.806], [8.494, 0.999, 4.022], [12.553, 10.267, 0.795], [4.845, 11.328, 0.124], [1.856, 6.322, 11.271], [1.974, 11.595, 6.193], [9.668, 4.158, 11.961], [3.995, 4.913, 3.012], [8.549, 11.061, 13.391], [9.08, 7.685, 1.214], [12.179, 6.989, 12.514], [7.352, 10.127, 1.298]], "Se": [[7.996, 6.601, 3.391], [8.829, 0.762, 11.592], [14.081, 13.99, 1.294], [13.505, 2.899, 2.121], [7.39, 4.258, 13.269], [6.252, 9.735, 4.329], [10.192, 1.651, 0.961], [1.398, 2.587, 12.536], [13.059, 8.324, 6.385], [6.146, 13.723, 1.773], [6.42, 5.456, 6.895], [10.788, 9.287, 13.798], [3.185, 0.362, 0.261], [6.287, 12.715, 12.823], [2.785, 12.704, 3.086], [14.048, 11.53, 4.645], [4.781, 9.394, 12.901], [0.954, 10.981, 8.53], [6.257, 0.393, 7.37], [3.356, 3.317, 5.08], [12.751, 0.74, 11.893], [7.493, 10.07, 10.466], [0.62, 5.344, 7.487], [1.706, 14.205, 6.645], [10.97, 12.319, 9.52], [10.987, 5.26, 0.203], [13.263, 11.848, 12.836], [3.626, 3.631, 8.677], [14.44, 8.611, 14.462], [13.967, 1.926, 7.779], [11.97, 8.543, 2.913], [4.844, 1.172, 11.465], [4.574, 11.112, 7.377], [9.769, 6.753, 11.508], [4.095, 5.449, 12.238], [9.917, 4.959, 5.954], [8.804, 3.983, 9.407], [3.26, 9.375, 1.985], [4.222, 7.591, 9.051], [2.176, 4.205, 1.223], [0.671, 5.926, 3.827], [11.546, 14.023, 5.574], [1.417, 14.114, 10.453], [2.224, 8.575, 5.941], [13.066, 4.772, 11.152], [5.442, 6.744, 0.975], [10.083, 8.729, 8.185], [2.178, 11.842, 13.773], [8.242, 11.729, 6.951], [13.085, 8.743, 10.618]]}}, "run_times": ["melt and quench on a learned NEP in LAMMPS, and an anneal on PET-MAD-S 1.6, 6 runs (100 atoms): 675 to 1,226 s each on 4 vCPUs (AMD EPYC, Intel Xeon).", "r²SCAN+rVV10 relaxation in VASP, 5 runs (100 atoms): 433 to 1,209 s each on 16 vCPUs (AMD EPYC, Intel Xeon).", "r²SCAN response to a field in VASP, 2 runs (100 atoms): 1,464 to 2,997 s each on 16 vCPUs (AMD EPYC, Intel Xeon).", "r²SCAN+rVV10 force constants in VASP, 2 runs (100 atoms): 423 to 739 s each on 16 vCPUs (AMD EPYC, Intel Xeon).", "r²SCAN+rVV10 elastic constants in VASP, 5 runs (100 atoms): 713 to 1,429 s each on 16 vCPUs (AMD EPYC, Intel Xeon).", "HSE06 levels in VASP, 3 runs (100 atoms): 148 to 236 s each on 16 vCPUs (AMD EPYC, Intel Xeon).", "r²SCAN optical spectrum in VASP, 3 runs (100 atoms): 549 to 749 s each on 16 vCPUs (AMD EPYC, Intel Xeon).", "r²SCAN response to a field in VASP, with no result: 5,948 s on 16 vCPUs (AMD EPYC)."]}